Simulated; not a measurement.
{"formula": "Ag2BeSnSe4", "space_group": "I-42m", "property": "point defect", "of": {"defect": "Sn vacancy"}, "method": {"name": "HSE06 supercell at one k-point, with the atoms held where r²SCAN+rVV10 left them after a search in PBEsol, and corrected for its size", "program": "VASP 6.6.1, with our DFT code for the band gap and the permittivities, and pydefect 0.10.1 for the correction"}, "notes": ["The remaining notes are on the crystal's structure and ground state.", "The ground state's two gaps alone don't show whether spin–orbit coupling has inverted the bands.", "r²SCAN+rVV10 puts Cu's and Ag's filled d levels too high, so such a compound's gap is typically 0.6 to 1.1 eV too narrow, and can close."], "caution": "Some of these results are doubtful; see the notes after them.", "values": {"host_band_gap_eV": 0.72, "stable_charges": null, "transition_levels": [{"charges": "+1/-1", "above_valence_band_eV": null, "below_conduction_band_eV": null}]}, "structure": {"cell": {"a": 5.52, "c": 12.643}, "sites": [["Ag", "4d", 0, 0.5, 0.25], ["Be", "2a", 0, 0, 0], ["Sn", "2b", 0, 0, 0.5], ["Se", "8i", 0.2254, 0.2254, 0.1116]], "relaxed_in": "r²SCAN+rVV10", "starting_structure": "a calculated one, made by putting other elements into a structure from the Materials Project or the Crystallography Open Database and relaxing it with the learned potential PET-OMat"}, "ground_state": {"method": "r²SCAN+rVV10", "program": "our DFT code", "energy_above_hull_meV_per_atom": 54, "magnetic_order": "none"}, "notes_on_the_results": {"notes": ["Charges from +2 to −4 were calculated, in a supercell of 48 atoms whose images lie 10.8 Å apart. There, at one mean-value k-point, away from Γ, VASP relaxed 38 defect structures with PBEsol, and then, with r²SCAN+rVV10, the best at each charge that the defect held. A relaxation stops, often at its first step in the second functional, once it is predicted to gain under 4 meV more in the first or 8 meV in the second, and that gain is counted. One that runs out of steps may have up to 50 meV left. The size correction (after Kumagai and Oba) uses a static permittivity of 9.5 to 12.0 by axis, from our DFT code's perturbation theory with r²SCAN. That functional gives this crystal a direct gap of only 0.19 eV, so the permittivity is a rough one, from a coarse k-mesh that avoids the points of high symmetry.", "VASP then ran HSE06 on five of the defect's structures and on the perfect cell, with the atoms held. Those are the states that were stable in r²SCAN or might become so, and the hybrid hasn't tested any other charge. The valence-band top is the perfect cell's highest level, moved by r²SCAN's step from its k-point to the true top, and the gap of 0.7 eV is HSE06's by our DFT code. These values leave out spin–orbit coupling, which narrows the ground state's gap by 0.06 eV.", "As the Fermi level rises through the gap, the defect's charge seems to go from +1 to −1. (+1/−1) isn't settled: at a charge of 0, a further electron may well be held like the one before it, but this method can't show by how much. Whatever that state's energy, the charges +1 and −1 cross 0.65 eV above the valence-band top and 0.08 eV below the conduction-band bottom, so the donor level is at least that deep. The charge of −1 may not be stable at all, since the state at a charge of 0 may lie lower.", "Counting from the valence-band top, the study from r²SCAN+rVV10's energies, in the same gap, has (0/−1) at 0.47 eV.", "At a charge of −1, with one unpaired electron and 49% of the atoms' spin on three Se, its 4 nearest Se (at first 2.57 Å away) move by 0.3 to 0.5 Å inwards. At a charge of +1, with one unpaired electron and 72% of the atoms' spin on three Se, one Se atom nearby moves 2.9 Å, into the empty site, and then has 3 Se at 2.38 to 2.63 Å.", "At a charge of −2 at least one starting structure didn't settle, or rearranged the whole cell, and is left out. At a charge of −2 or above, the vacancy's holes can bond the anions around it in many ways. So further starting structures brought those anions together, or moved one towards the empty site. The most promising new structures, if any, were also relaxed in r²SCAN+rVV10, and count where it finds them clearly lower. A still lower one isn't ruled out.", "These further numbers aren't settled. By HSE06's own states, at +2, +1, 0, −1 and −2, (+1/0) lies 0.39 eV inside the conduction band.", "At a charge of +1 it has in effect become Se on Sn's site beside a vacancy of Se. No barrier to that change was calculated, so a plain vacancy may persist, with other levels. Only the nearest neighbours are listed, so longer bonds may be left out.", "The study in r²SCAN has these doubts, which the hybrid hasn't tested. With the Fermi level at the conduction-band bottom, Ag on Sn's site and a distant vacancy of Ag together cost 0.5 eV less, so there this vacancy may turn into such a pair. With the Fermi level at the conduction-band bottom, Be on Sn's site and a distant vacancy of Be together cost 0.8 eV less, so there this vacancy may turn into such a pair.", "In r²SCAN another spin lay about as low at a charge of −1. The hybrid wasn't run with that spin, so such a charge may be more stable than it seems here."], "on_the_method": {"known_error": "This sort of defect wasn't checked systematically, but donors' levels deeper than 0.1 eV were 0.3 eV from measured ones on average, and anion vacancies' 0.5 eV."}}, "run_times": {"this_property": ["Our DFT code, r²SCAN single point, 2 runs (8 atoms): 7 s (75 k-points) and 14 s (200 k-points) on 4 vCPUs (AMD EPYC).", "Our DFT code, r²SCAN single point with band energies, 3 runs (8 atoms, 147 k-points): from 9 s (bands at 3 k-points) to 18 s (bands at 70 k-points) on 4 vCPUs (AMD EPYC), summing to 37 s.", "Our DFT code, HSE06 single point with band energies, 2 runs (8 atoms, 75 k-points): 51 s (bands at 1 k-point) and 80 s (bands at 3 k-points) on 16 vCPUs (AMD EPYC).", "Our DFT code, HSE06 single point (8 atoms, 75 k-points): 19 s on 16 vCPUs (AMD EPYC).", "Our DFT code, r²SCAN single point with band energies (8 atoms, 147 k-points, bands at 4 k-points): 10 s on 4 vCPUs (Intel Xeon 6975P-C).", "Our DFT code, r²SCAN DFPT permittivity and Born charges with their ground state (8 atoms, 75 k-points): 32 min on 4 vCPUs (Intel Xeon Platinum 8124M).", "Our DFT code, r²SCAN DFPT Γ-point phonons with their ground state (8 atoms, 75 k-points): 54 min on 4 vCPUs (Intel Xeon 6975P-C).", "pydefect, finite-size charge corrections, 40 runs: 2 to 3 s each on 4 vCPUs (AMD EPYC), summing to 97 s.", "Its runs, timed or not, include those on the perfect crystal, and the semilocal search for the defect's structures."]}}